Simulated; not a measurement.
{"molecule": "TiCl3(hfac)", "what": "The cross section and rate for the ionisation of trichloro(hexafluoroacetylacetonato)titanium by electrons, with its polarisability, in the gas", "formula": "C5HCl3F6O2Ti", "ligands": {"hfac": "hexafluoroacetylacetonato"}, "about": "Each species is calculated as one molecule in vacuum, in its lowest form found. Molecules are chosen to fill series, and some have never been made.", "series": ["The ions of MCl3(hfac), in the gas", "The ions of TiCl3X, in the gas"], "method": {"structure": "The lowest form found of the neutral, a singlet, from starts that the learned potential OrbMol-v2 proposed. It was relaxed in ωB97X-D3(BJ), in PySCF.", "cross_section": "The binary-encounter-Bethe (BEB) model of Kim and Rudd (Phys. Rev. A 50, 3954), a formula with no fitted constant, on the binding and kinetic energies of Hartree–Fock orbitals from PySCF 2.15.1. Those are in def2-TZVP. The level with the largest share (95%) of the orbital that ωB97X-D3(BJ)'s ion lacks is moved to ωB97M-V's vertical ionisation energy, as is any that lies above that, and the others keep Hartree–Fock's energies, which are often too deep. The rates depend strongly on those levels, so they're rougher than the peak. It's the total over all the ions that a collision gives, but leaves out excitation followed by autoionisation. Orbitals of like energies are listed together. Atoms beyond Ne have that basis uncontracted, and SBKJC core potentials, after Huo and Kim (Chem. Phys. Lett. 319, 576). Ionisation from those cores is left out.", "on_G₀W₀'s_levels": "The same sum, on ωB97X-D3(BJ)'s orbitals in that basis, with their binding energies from PySCF's G₀W₀ (density-fitted, by analytic continuation), and with no level moved. Each estimates a band of the photoelectron spectrum, without spin–orbit coupling, though beyond about 20 eV a real band often breaks up into satellites. Levels that DFT puts deeper than 40 eV only keep DFT's energies, and are marked so. A level's make-up is Löwdin's, in the free atoms' orbitals.", "dipole_and_polarisability": "ωB97M-V without its VV10 term, in PySCF, with all electrons in x2c-TZVPPall and diffuse functions. The polarisability is the electronic part alone, from the dipole in small static fields."}, "checks_against_measurements": ["On 1 measured peak cross section of a transition metal's compound, BEB on Hartree–Fock's levels is off by 0.30 Å² (2.0%), but that is too few to judge. BEB on G₀W₀'s levels is off by 9.7%.", "The rates, and the cross sections away from the peak, aren't checked.", "On 23 measured first photoelectron bands of transition metals' compounds (mostly closed shells), G₀W₀ is off by a mean of 0.25 eV (2.6%) and at most 0.7 eV, which passes the limit of 5% that was set beforehand. Their deeper levels aren't checked.", "On 16 measured polarisabilities (of hydrides, halides, three metallocenes and OsO4), ωB97M-V is off by a mean of 0.31 Å³ (3.6%), which passes the limit of 6% that was set beforehand, as do its trends. It had no case like this one, so this counts as unchecked."], "vertical_ionisation_energy_eV": {"ωB97M-V": 10.65, "PBE0-D3(BJ)": 10.35, "r²SCAN-D4": 10.07, "B2GP-PLYP-D3(BJ)": 10.68}, "Hartree–Fock_orbitals_[binding_eV,kinetic_eV,electrons]": [[11.6, 38.1, 2, "moved to the ionisation energy"], [12.3, 25.8, 4], [13.0, 24.2, 2], [13.3, 31.7, 2], [13.6, 31.7, 2], [13.9, 26.3, 2], [14.1, 38.4, 2], [14.5, 32.5, 2], [14.7, 46.9, 2], [14.9, 29.9, 2], [15.9, 62.0, 2], [17.1, 54.9, 2], [17.8, 60.0, 2], [18.0, 71.8, 2], [18.2, 53.8, 2], [18.7, 94.6, 4], [19.2, 88.9, 8], [19.8, 59.3, 2], [20.3, 82.5, 8], [21.1, 62.6, 2], [22.4, 62.9, 4], [23.5, 74.7, 8], [24.7, 61.7, 2], [25.8, 70.0, 2], [28.1, 67.9, 2], [29.3, 62.9, 2], [29.4, 16.6, 4], [29.8, 15.9, 2], [31.4, 49.7, 2], [40.3, 71.6, 4], [45.6, 105.0, 8], [48.2, 91.0, 4], [55.3, 66.8, 6], [85.8, 37.9, 2], [309.9, 436.0, 6], [314.5, 436.5, 4], [561.8, 794.4, 4], [717.8, 1013.4, 12]], "BEB_cross_section_Å²": {"12 eV": 0.139, "15 eV": 1.46, "20 eV": 5.37, "30 eV": 13.1, "50 eV": 21.4, "70 eV": 24.4, "100 eV": 25.3, "200 eV": 22.0, "500 eV": 13.9, "1000 eV": 8.72}, "its_peak": {"eV": 96, "Å²": 25.3}, "BEB_rate_coefficient_for_Maxwellian_electrons_m³_per_s": {"kT = 2 eV": {"value": 2.1e-16, "with_the_methods'_highest_and_lowest_ionisation_energies": [2.1e-16, 2.4e-16]}, "kT = 3 eV": {"value": 2.3e-15, "with_the_methods'_highest_and_lowest_ionisation_energies": [2.3e-15, 2.5e-15]}, "kT = 5 eV": {"value": 2e-14, "with_the_methods'_highest_and_lowest_ionisation_energies": [2e-14, 2e-14]}, "kT = 10 eV": {"value": 1.3e-13, "with_the_methods'_highest_and_lowest_ionisation_energies": [1.3e-13, 1.3e-13]}}, "on_G₀W₀'s_levels": {"G₀W₀_levels_[binding_eV,kinetic_eV,electrons,make-up]": [[10.8, 38.9, 2, "40% Cl 3p, 34% C 2p"], [11.4, 28.1, 4, "86% Cl 3p"], [11.8, 60.6, 2, "48% O 2p, 25% Cl 3p"], [12.1, 26.0, 2, "82% Cl 3p"], [12.3, 33.9, 2, "74% Cl 3p"], [12.8, 29.2, 4, "78% Cl 3p"], [13.2, 35.3, 2, "80% Cl 3p"], [13.2, 39.9, 2, "68% Cl 3p"], [13.5, 36.7, 2, "72% Cl 3p"], [13.6, 57.8, 2, "39% O 2p"], [15.5, 77.1, 4, "54% F 2p, 28% O 2p"], [15.8, 74.4, 2, "57% F 2p"], [16.0, 90.7, 6, "88% F 2p"], [16.6, 82.1, 4, "76% F 2p"], [16.6, 89.6, 2, "92% F 2p"], [17.0, 73.3, 2, "65% F 2p"], [17.4, 59.6, 4, "40% F 2p, 24% C 2p"], [17.6, 83.4, 6, "93% F 2p"], [18.4, 59.6, 2, "40% C 2p, 33% O 2p"], [19.4, 64.2, 2, "30% F 2p, 28% C 2p"], [19.5, 57.8, 2, "38% O 2p"], [21.1, 75.8, 8, "70% F 2p"], [21.9, 62.6, 2, "44% F 2p, 35% C 2p"], [22.8, 73.3, 2, "48% F 2p, 20% C 2p"], [24.6, 69.3, 2, "32% F 2p, 24% C 2p"], [24.9, 16.7, 6, "89% Cl 3s"], [25.4, 63.8, 2, "31% C 2p, 27% C 2s"], [26.6, 50.6, 2, "47% C 2s, 30% C 2p"], [33.8, 72.3, 4, "56% O 2s"], [38.9, 105.3, 8, "81% F 2s"], [40.5, 89.3, 4, "67% F 2s, 21% C 2s", "DFT's"], [47.3, 65.5, 6, "98% Ti 3p", "DFT's"], [72.7, 37.2, 2, "98% Ti 3s", "DFT's"], [283.3, 435.4, 6, "99% C 1s", "DFT's"], [287.6, 435.9, 4, "100% C 1s", "DFT's"], [525.2, 793.8, 4, "100% O 1s", "DFT's"], [675.7, 1012.8, 12, "100% F 1s", "DFT's"]], "BEB_cross_section_Å²": {"12 eV": 0.244, "15 eV": 2.57, "20 eV": 7.86, "30 eV": 17.2, "50 eV": 26.5, "70 eV": 29.6, "100 eV": 30.3, "200 eV": 25.9, "500 eV": 16.2, "1000 eV": 10.1}, "its_peak": {"eV": 92, "Å²": 30.3}, "BEB_rate_coefficient_for_Maxwellian_electrons_m³_per_s": {"kT = 2 eV": 3.5e-16, "kT = 3 eV": 3.6e-15, "kT = 5 eV": 2.8e-14, "kT = 10 eV": 1.7e-13}, "agreement": "Its first level, at 10.85 eV, is 2% above ωB97M-V's vertical ionisation energy. Its peak is 20% above that on Hartree–Fock's levels, and its rate at kT = 3 eV is 53% above theirs."}, "in_ωB97M-V": {"dipole_moment_D": 3.23, "mean_polarisability_Å³": 23.2}, "atoms_in_ωB97X-D3(BJ)_Å": "Ti 0.000 0.000 0.000; Cl -0.909 -1.789 -0.867; Cl 0.271 -0.704 2.038; Cl 1.816 0.069 -1.194; F -3.717 3.769 -0.910; C -3.352 2.481 -0.983; F -4.252 1.749 -0.315; F -3.367 2.110 -2.268; C -1.949 2.256 -0.387; O -1.555 1.039 -0.480; C -1.245 3.295 0.177; C 0.033 3.011 0.715; C 0.870 4.141 1.363; F 2.020 4.289 0.698; F 0.215 5.312 1.341; F 1.142 3.832 2.634; O 0.578 1.893 0.718; H -1.658 4.299 0.211", "run_times": ["ωB97X-D3(BJ) relaxations of a neutral species, with its vibrations, and its single points in four functionals and with spin–orbit coupling, and its ions at that structure, its Hartree–Fock orbitals and its dipole in small fields, in PySCF (18 atoms): 4,257 s on 16 vCPUs (AMD EPYC).", "ωB97X-D3(BJ) single points of a neutral and its cation, with the neutral's Hartree–Fock orbitals and G0W0 levels, in PySCF (18 atoms): 608 s on 32 vCPUs (AMD EPYC)."]}